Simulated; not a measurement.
{"formula": "RbBa2Ni2F11", "space_group": "I4/mmm", "property": "relaxed structure and formation energy", "method": {"name": "r²SCAN+U (U = 2.4 eV on Ni)", "program": "dft", "known_error": "On oxides and halides with a U in our tests, it missed measured formation enthalpies by 0.03 eV per atom and volumes by 1% on average. Its competing phases and elements may have used any of our builds. Put on one zero, their energies agreed within 0.13 meV per atom in nine of ten, but about one magnetic run in fifty ended in another state."}, "notes": ["A learned potential took the relaxation's first steps, and DFT finished it. No distortion of lower symmetry was looked for, except any that an order of spins or orbitals brings, so the crystal may be unstable against one.", "The hull is built from a list of measured and predicted phases of these elements, in the same method. Most of those were relaxed by a learned potential and then loosely by DFT, which in a few left the potential's cell as it was.", "The energies of the metals with a U, and of O₂, F₂ and Cl₂, each have a shift that is fitted to measured formation enthalpies.", "In our tests on fluorides of Cr and Co, the method favoured the metal's higher valence by about 0.2 eV per metal atom, which bears on the energy above the hull.", "A label such as F1 counts that element's sites, in the structure's order.", "The formation energy is relative to bcc Rb, bcc Ba, Ni's fitted energy and F₂'s fitted energy.", "Our list of phases has no other structure of this formula, so none was compared.", "Its gap is called direct or indirect in the zone of the magnetic cell, which is twice as large as the crystal's primitive cell and folds its bands.", "In our tests on five chlorides and bromides, the gap in r²SCAN with a U was up to 1.5 eV too narrow. We have tested no fluoride, whose gap may be several eV too narrow.", "r²SCAN+U can choose the wrong magnetic order, or give one to a crystal that really has none."], "caution": "Some of these results are doubtful; see the notes after them.", "values": {"formation_energy_eV_per_atom": -2.969, "energy_above_hull_meV_per_atom": 13, "band_gap_eV": 1.39, "gap_is_direct": false, "least_direct_gap_eV": 1.52, "density_g_per_cm3": 4.43, "volume_Å3_per_atom": 16.08, "magnetic_order": "antiferromagnetic", "kind_of_order_is_decided_in_this_method": true, "net_moment_μB_per_formula_unit": 0.0, "dimensions_of_bonding": 3, "is_polar": false, "nearest_neighbours_Å": {"Ni–F": 1.82, "Ba–F": 2.78, "Rb–F": 3.01}, "neighbours": {"Rb": "8 F at 3.01 Å [distorted RbF₈ cube]", "Ba": "12 F (8 at 2.78 and 4 at 2.86 Å) [BaF₁₂ cuboctahedron]", "Ni": "6 F (4 at 1.82, 1 at 1.92 and 1 at 2.03 Å) [NiF₆ octahedron, uneven bonds, angles 87 to 93°]", "F1": "2 Ni at 1.92 Å (180° apart)", "F2": "1 Ni at 2.03 Å and 4 Ba at 2.86 Å", "F3": "1 Ni at 1.82 Å, 2 Ba at 2.78 Å and 1 Rb at 3.01 Å"}, "shortest_distances_of_other_pairs_Å": {"Ba–Ni": 3.5, "Ni–Ni": 3.84}, "lowest_mixture_of_other_formulas": [{"formula": "BaNiF5", "space_group": "P2_12_12_1", "share_of_atoms": 0.438, "formation_energy_eV_per_atom": -2.958, "structure_is_by_analogy": true}, {"formula": "Rb2NiF6", "space_group": "Fm-3m", "share_of_atoms": 0.281, "formation_energy_eV_per_atom": -2.417, "structure_is_from": "the Materials Project"}, {"formula": "Ba6Ni7F26", "space_group": "Immm", "share_of_atoms": 0.174, "formation_energy_eV_per_atom": -3.204, "structure_is_by_analogy": true}, {"formula": "BaF2", "space_group": "Fm-3m", "share_of_atoms": 0.107, "formation_energy_eV_per_atom": -4.197, "structure_is_from": "the Materials Project"}], "energy_above_that_mixture_meV_per_atom": 13}, "structure": {"cell": {"a": 5.723, "c": 15.713}, "sites": [["Rb", "2a", 0, 0, 0], ["Ba", "4d", 0, 0.5, 0.25], ["Ni", "4e", 0, 0, 0.378], ["F", "2b", 0, 0, 0.5], ["F", "4e", 0, 0, 0.249], ["F", "16m", 0.2244, 0.2244, 0.3709]], "relaxed_in": "r²SCAN+U (U = 2.4 eV on Ni)", "before_relaxation": {"source": "a calculated one, made by putting other elements into a structure from the Materials Project or the Crystallography Open Database and relaxing it with the learned potential PET-OMat", "space_group": "I4/mmm", "cell": {"a": 6.007, "c": 15.39}, "sites": [["Rb", "2a", 0, 0, 0], ["Ba", "4d", 0, 0.5, 0.25], ["Ni", "4e", 0, 0, 0.3761], ["F", "2b", 0, 0, 0.5], ["F", "4e", 0, 0, 0.2492], ["F", "16m", 0.2241, 0.2241, 0.3681]]}}, "notes_on_the_results": {"notes": ["Through its 12 F, Ba shares faces with 4 Ba and 4 Ni, and corners with 4 Ba. Through its 6 F, Ni shares faces with 4 Ba, and a corner with 1 Ni (Ni–F–Ni 180°). That count leaves out Rb.", "Occupations of the d shells' natural orbitals, out of 1 for each spin, with U = 2.4 eV on Ni: Ni, majority 1.00 × 3, 0.99, 0.46 and minority 1.00 × 3, 0.31, 0.22.", "The electrons with a U may settle in several states, and this is the lowest that a search found in this cell."]}, "run_times": {"relaxation_and_ground_state": ["The learned potential PET-OMat, first guess at the structure, which DFT may not use (16 atoms): 18 s on 4 vCPUs (AMD EPYC).", "r²SCAN+U single point, 14 runs: from 17 s (16 atoms, 75 k-points, light settings) to 54 s (32 atoms, 32 k-points, spin-polarised, light settings) on 4 vCPUs (Intel Xeon), summing to 8.0 min.", "r²SCAN+U single point, 6 runs (spin-polarised): from 9 s (32 atoms, 32 k-points, light settings) to 46 s (16 atoms, 256 k-points) on 16 vCPUs, summing to 2.0 min.", "r²SCAN+U search for the lowest filling of the orbitals, 3 runs (9 k-points, spin-polarised, light settings): from 34 s (32 atoms) to 8.6 min (16 atoms) on 4 vCPUs (Intel Xeon), summing to 13 min.", "r²SCAN+U relaxation, 2 runs (spin-polarised): 9 s (16 atoms, 75 k-points, 7 steps) and 18 s (32 atoms, 16 k-points, 5 steps) on 16 vCPUs.", "r²SCAN+U single point with band energies, 2 runs (32 atoms, 100 k-points, spin-polarised): 37 s (bands at 14 k-points) and 40 s (bands at 30 k-points) on 16 vCPUs (Intel Xeon).", "Together these used 2.4 vCPU-hours."]}}